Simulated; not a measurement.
{"property": "hyperfine couplings of a paramagnetic defect, as ESR and ENDOR would see them", "host": "rock-salt MgO", "formula": "MgO", "defect": "B on a site of Mg next to an interstitial H", "symbol": "B_Mg–H_i", "charge": 1, "spin_S": "1/2", "method": "Every coupling is calculated by DFT, and not measured, in the plane-wave PAW program VASP 6.6.1 (a patched build), with the tensors as in Szász, Hornos, Marsman and Gali (Phys. Rev. B 88, 075202). Each is under its method's name: the screened hybrid HSE06; DD-PBE0, an unscreened hybrid with a share of 1/ε∞ = 0.333 of exact exchange (with ε∞ from r²SCAN in our DFT code); the meta-GGA r²SCAN; or the GGA PBEsol. With less exact exchange a trapped carrier tends to spread further. The cell has 160 sites, on r²SCAN's lattice from our DFT code, with the Γ point alone, a cutoff of 405 eV and the PAW files B, H, Mg_pv and O. The starting structure and the spin came from an earlier search over sites, shapes and spins, in r²SCAN and HSE06 in our DFT code. HSE06 relaxed it at that spin, aiming at forces under 0.05 eV/Å. Each method was then made self-consistent at that one structure and spin, from HSE06's orbitals. The contact term includes VASP's perturbative term for the core's polarisation at B and O, which VASP finds with a GGA's potential in every method. It leaves out the frozen core's polarisation at Mg. The calculation is scalar-relativistic, with no spin–orbit coupling, and so has no g shift and no orbital term. It has no vibrations either. Nuclear spins, moments and abundances are from EasySpin's table, after Stone (IAEA INDC(NDS)-0658 and 0650).", "lab_check": "For nuclei other than transition-metal guests' own, the method passed its check against 73 measured couplings of 45 centres: HSE06's median error in a coupling's size was 7%, with 65 within 30%. DD-PBE0's was 7%, r²SCAN's 10% and PBEsol's 19%. HSE06's median error in 16 measured quadrupole couplings' sizes was 8%, and 58 of 71 centres had the point group of their source's model. Signs weren't checked, and many of the measured values were read from abstracts or from others' tables. Another 8 measured centres have no finished calculation.", "known_error": "In tests in HSE06 on a few centres, the largest coupling of the atom with the most spin changed by up to 7% in a cell twice as large (5 centres, in SiC, AlN, Si₃N₄ and HfO₂), by up to 3% with a higher cutoff and finer grids (9 centres), and by under 1% when relaxed further (10). In the first two of those tests, weaker couplings changed by up to 11% and 6%. All of those were at the Γ point. For five more centres in smaller cells of InGaZnO₄, In₂O₃ and ZnO, three of them at a mean-value point, the higher cutoff and finer grids changed none by over 4%. In narrower gaps the spin reaches further, and the errors are larger: for Se⁺ in Si, in PBEsol, 512 sites on a mesh changed the nearest Si's coupling by about 20%, and a weaker one by over a factor of two. Each PAW file was tested on a few small radicals or free ions, against all-electron X2C in PySCF in the same functional, with the coupling's operator by our own code. Each isotope below has VASP's error in a for the worst test with s-like spin, and for the worst with pure p or d spin, whose a comes from polarisation alone, where there was such a test. Those errors are percentages of the all-electron HSE06 value, and a positive one lies on the side away from zero. With p or d spin, much of r²SCAN's and PBEsol's difference from HSE06 in a is this error in the core's treatment, so b and the atoms' spins compare the functionals more fairly. The field gradients weren't tested in that way. Quadrupole couplings of B, Zn, Ga, Ge and In may be somewhat off. Searching 61 defects again, with three times the random moves, found a lower state at 7 of their 183 stable charges (4%).", "definitions": "Couplings are for H = S·A·I, with the state's whole spin S, and include the sign of the isotope's magnetic moment. The isotropic part a is the contact term. The axial part b is half of the dipolar principal value of largest size, so an axial tensor has a + 2b along its axis and a − b across it. At g = 2, 28.0 MHz splits a line by 1 mT. Vzz is the electric field gradient's principal value of largest size, and η is |Vxx − Vyy|/|Vzz|. In the methods other than HSE06, b and Vzz are from the principal values whose axes lie nearest to HSE06's. An atom's spin is the net spin, in electrons, of all the space that is nearer to it than to any other atom, so a vacancy's is shared among its neighbours. The parts by angular momentum are those within its PAW sphere, which misses much of a diffuse orbital and can take in some of a neighbour's. Places are in Å from the defect's middle. They and the axes are in the Cartesian frame of the primitive cell below. A small v is a vacancy.", "notes": ["In the search this charge was never the lowest, at any Fermi level in the gap, so it would be seen only out of equilibrium, as after light or irradiation."], "structure_in_HSE06": {"in_words": "One B lies 0.75 Å from a 6-fold site of Mg, with 3 O at 1.47 to 1.51 Å, 1 H at 1.56 Å and 3 Mg at 2.49 to 2.52 Å. One H lies between the sites, with 1 O at 1.15 Å. Those two atoms are 1.56 Å apart.", "atoms_as_element_x_y_z_spin": ["B 0.25 0.25 -0.69 0.33", "H -0.25 -0.25 0.69 0.27", "O -0.22 -0.22 1.84 0.16", "O -0.11 -0.11 -2.07 0.03", "O 1.69 -0.08 -0.38 0.05", "O -0.08 1.69 -0.39 0.05", "Mg -2.36 -0.21 1.77 0.00", "Mg -0.21 -2.36 1.77 0.00", "O -2.47 -0.20 -0.28 0.03", "O -0.20 -2.47 -0.28 0.03", "Mg 1.90 -0.20 1.83 0.00", "Mg -0.20 1.90 1.83 0.00", "Mg 1.99 2.00 -0.31 0.00", "Mg 1.98 -0.19 -2.47 0.00", "Mg -0.19 1.98 -2.47 0.00", "O 1.92 1.92 -2.42 0.00"]}, "spin_on_all_atoms_by_element": {"HSE06": {"B": 0.33, "H": 0.27, "Mg": 0.03, "O": 0.37}, "DD-PBE0": {"B": 0.34, "H": 0.27, "Mg": 0.03, "O": 0.37}, "r²SCAN": {"B": 0.33, "H": 0.26, "Mg": 0.03, "O": 0.37}, "PBEsol": {"B": 0.31, "H": 0.26, "Mg": 0.05, "O": 0.38}}, "isotopes": {"¹¹B": {"I": "3/2", "γ/2π_MHz/T": 13.663, "Q_barn": 0.04059, "natural_abundance_percent": 80.1, "tests_on_radicals": {"with s-like spin": {"all_electron_a_in_HSE06_MHz": 375, "VASP's_error_percent": {"HSE06": 1, "r²SCAN": 2, "PBEsol": 4}}, "with pure p spin": {"all_electron_a_in_HSE06_MHz": -22.0, "VASP's_error_percent": {"HSE06": 99, "r²SCAN": -81, "PBEsol": 5}}, "VASP's_error_in_b_in_HSE06_percent": 2}}, "¹H": {"I": "1/2", "γ/2π_MHz/T": 42.577, "natural_abundance_percent": 99.9885, "tests_on_radicals": {"with s-like spin": {"all_electron_a_in_HSE06_MHz": 1440, "VASP's_error_percent": {"HSE06": 0, "r²SCAN": 1, "PBEsol": 0}}}}, "¹⁷O": {"I": "5/2", "γ/2π_MHz/T": -5.774, "Q_barn": -0.0256, "natural_abundance_percent": 0.038, "tests_on_radicals": {"with s-like spin": {"all_electron_a_in_HSE06_MHz": -275, "VASP's_error_percent": {"HSE06": 3, "r²SCAN": 15, "PBEsol": 6}}, "with pure p spin": {"all_electron_a_in_HSE06_MHz": -58.8, "VASP's_error_percent": {"HSE06": 5, "r²SCAN": 69, "PBEsol": 19}}, "VASP's_error_in_b_in_HSE06_percent": 2}}, "²⁵Mg": {"I": "5/2", "γ/2π_MHz/T": -2.608, "Q_barn": 0.199, "natural_abundance_percent": 10.0, "tests_on_radicals": {"with s-like spin": {"all_electron_a_in_HSE06_MHz": -177, "VASP's_error_percent": {"HSE06": 0, "r²SCAN": -6, "PBEsol": 0}}, "VASP's_error_in_b_in_HSE06_percent": 1}}}, "about_the_shells": "No symmetry was imposed on the runs. The approximate point group has those of the crystal's operations that keep the nearby atoms within 0.07 Å (0.2 Å in a flexible network, if its bonds match), and the main spins and their couplings within 15%, in HSE06 or on a mesh if one was run. Spins and tensors are averaged over it, since the supercell and its k-point often have less symmetry than the defect. Where they split like nuclei by more than that, the group found is too low. A shell is the nuclei of one element that lie about as far from the defect's middle and whose principal values match within about 5% of the largest, by symmetry or by chance. Its values are their mean, and its place, neighbours and axis are those of one of them. Only the defect's own atoms, those with the most spin and the most strongly coupled are given, and none that lies nearly as close to the defect's image in the next cell. The values are for one frozen structure, whose spin can be gathered on fewer atoms than ESR finds. A real centre that hops or tunnels between like distortions shows their average, and one on another of the host's sites may differ.", "approximate_point_group": "Cs", "shells": [{"nucleus": "¹¹B", "count": 1, "role": "the defect's own and the one with the most spin in HSE06", "place_Å": "0.25 0.25 -0.69", "neighbours": "3 O at 1.47 to 1.51 Å, 1 H at 1.56 Å and 3 Mg at 2.49 to 2.52 Å", "spin_on_each_atom": {"HSE06": 0.334, "DD-PBE0": 0.338, "r²SCAN": 0.334, "PBEsol": 0.314}, "spin_in_its_sphere_in_HSE06": {"s": 0.073, "p": 0.219}, "isotropic_a_MHz": {"HSE06": 343, "DD-PBE0": 347, "r²SCAN": 369, "PBEsol": 320}, "core's_part_of_a_in_HSE06_MHz": -31.7, "axial_b_MHz": {"HSE06": 32.3, "DD-PBE0": 32.7, "r²SCAN": 32.9, "PBEsol": 29.5}, "principal_values_in_HSE06_MHz": [407, 311, 310], "axis_of_b_in_HSE06": "-0.52 -0.52 0.68", "quadrupole_coupling_eQVzz/h_MHz": {"HSE06": -0.67, "DD-PBE0": -0.68, "r²SCAN": -0.72, "PBEsol": -0.63}, "η_in_HSE06": 0.01}, {"nucleus": "¹H", "count": 1, "role": "the defect's own", "place_Å": "-0.25 -0.25 0.69", "from_the_nearest_atom_with_the_most_spin_Å": 1.56, "neighbours": "1 O at 1.15 Å", "spin_on_each_atom": {"HSE06": 0.267, "DD-PBE0": 0.268, "r²SCAN": 0.264, "PBEsol": 0.255}, "spin_in_its_sphere_in_HSE06": {"s": 0.052, "p": 0.025}, "isotropic_a_MHz": {"HSE06": 191, "DD-PBE0": 184, "r²SCAN": 211, "PBEsol": 203}, "axial_b_MHz": {"HSE06": 44.0, "DD-PBE0": 45.2, "r²SCAN": 44.6, "PBEsol": 39.0}, "principal_values_in_HSE06_MHz": [279, 148, 145], "axis_of_b_in_HSE06": "-0.14 -0.14 0.98"}, {"nucleus": "¹⁷O", "count": 1, "place_Å": "-0.22 -0.22 1.84", "from_the_nearest_atom_with_the_most_spin_Å": 2.62, "neighbours": "1 H at 1.15 Å and 5 Mg at 2.12 to 2.14 Å", "spin_on_each_atom": {"HSE06": 0.16, "DD-PBE0": 0.163, "r²SCAN": 0.157, "PBEsol": 0.147}, "spin_in_its_sphere_in_HSE06": {"s": 0.016, "p": 0.127}, "isotropic_a_MHz": {"HSE06": -137, "DD-PBE0": -141, "r²SCAN": -140, "PBEsol": -130}, "core's_part_of_a_in_HSE06_MHz": 20.5, "axial_b_MHz": {"HSE06": -26.4, "DD-PBE0": -26.9, "r²SCAN": -26.0, "PBEsol": -23.7}, "principal_values_in_HSE06_MHz": [-190, -111, -111], "axis_of_b_in_HSE06": "-0.01 -0.01 1.00", "quadrupole_coupling_eQVzz/h_MHz": {"HSE06": -4.86, "DD-PBE0": -4.89, "r²SCAN": -4.93, "PBEsol": -4.54}, "η_in_HSE06": 0.04}, {"nucleus": "¹⁷O", "count": 2, "place_Å": "1.69 -0.08 -0.38", "from_the_nearest_atom_with_the_most_spin_Å": 1.51, "neighbours": "1 B at 1.51 Å and 5 Mg at 2.10 to 2.38 Å", "spin_on_each_atom": {"HSE06": 0.055, "DD-PBE0": 0.054, "r²SCAN": 0.055, "PBEsol": 0.056}, "spin_in_its_sphere_in_HSE06": {"s": 0.005, "p": 0.038}, "isotropic_a_MHz": {"HSE06": -42.1, "DD-PBE0": -42.8, "r²SCAN": -47.3, "PBEsol": -41.0}, "core's_part_of_a_in_HSE06_MHz": 6.38, "axial_b_MHz": {"HSE06": -9.38, "DD-PBE0": -9.44, "r²SCAN": -9.59, "PBEsol": -8.99}, "principal_values_in_HSE06_MHz": [-60.8, -32.8, -32.6], "axis_of_b_in_HSE06": "0.80 0.35 -0.48", "quadrupole_coupling_eQVzz/h_MHz": {"HSE06": -4.38, "DD-PBE0": -4.42, "r²SCAN": -4.33, "PBEsol": -4.15}, "η_in_HSE06": 0.14}, {"nucleus": "¹⁷O", "count": 1, "place_Å": "-0.11 -0.11 -2.07", "from_the_nearest_atom_with_the_most_spin_Å": 1.47, "neighbours": "1 B at 1.47 Å and 4 Mg at 2.12 to 2.24 Å", "spin_on_each_atom": {"HSE06": 0.029, "DD-PBE0": 0.029, "r²SCAN": 0.029, "PBEsol": 0.03}, "spin_in_its_sphere_in_HSE06": {"s": 0.002, "p": 0.019}, "isotropic_a_MHz": {"HSE06": -18.1, "DD-PBE0": -18.0, "r²SCAN": -22.3, "PBEsol": -18.5}, "core's_part_of_a_in_HSE06_MHz": 3.2, "axial_b_MHz": {"HSE06": -5.28, "DD-PBE0": -5.35, "r²SCAN": -5.31, "PBEsol": -4.99}, "principal_values_in_HSE06_MHz": [-28.7, -12.9, -12.8], "axis_of_b_in_HSE06": "-0.48 -0.48 0.74", "quadrupole_coupling_eQVzz/h_MHz": {"HSE06": -4.39, "DD-PBE0": -4.44, "r²SCAN": -4.36, "PBEsol": -4.12}, "η_in_HSE06": 0.19}, {"nucleus": "¹⁷O", "count": 2, "place_Å": "-2.47 -0.20 -0.28", "from_the_nearest_atom_with_the_most_spin_Å": 2.79, "neighbours": "5 Mg at 1.99 to 2.07 Å", "spin_on_each_atom": {"HSE06": 0.025, "DD-PBE0": 0.025, "r²SCAN": 0.026, "PBEsol": 0.03}, "spin_in_its_sphere_in_HSE06": {"s": 0.002, "p": 0.019}, "isotropic_a_MHz": {"HSE06": -19.5, "DD-PBE0": -19.7, "r²SCAN": -21.3, "PBEsol": -20.1}, "core's_part_of_a_in_HSE06_MHz": 3.05, "axial_b_MHz": {"HSE06": -4.31, "DD-PBE0": -4.25, "r²SCAN": -4.66, "PBEsol": -4.76}, "principal_values_in_HSE06_MHz": [-28.1, -15.2, -15.2], "axis_of_b_in_HSE06": "0.99 0.00 0.10", "quadrupole_coupling_eQVzz/h_MHz": {"HSE06": 1.2, "DD-PBE0": 1.22, "r²SCAN": 1.16, "PBEsol": 1.05}, "η_in_HSE06": 0.17}, {"nucleus": "²⁵Mg", "count": 1, "place_Å": "-0.21 -0.22 3.96", "from_the_nearest_atom_with_the_most_spin_Å": 4.69, "neighbours": "6 O at 2.07 to 2.12 Å", "spin_on_each_atom": {"HSE06": 0.013, "DD-PBE0": 0.013, "r²SCAN": 0.014, "PBEsol": 0.015}, "spin_in_its_sphere_in_HSE06": {"s": 0.003, "p": 0.003, "d": 0.001}, "isotropic_a_MHz": {"HSE06": -6.39, "DD-PBE0": -5.97, "r²SCAN": -6.47, "PBEsol": -8.04}, "axial_b_MHz": {"HSE06": -0.61, "DD-PBE0": -0.6, "r²SCAN": -0.64, "PBEsol": -0.59}, "principal_values_in_HSE06_MHz": [-7.61, -5.78, -5.78], "axis_of_b_in_HSE06": "-0.01 -0.01 1.00", "quadrupole_coupling_eQVzz/h_MHz": {"HSE06": 2.89, "DD-PBE0": 2.89, "r²SCAN": 2.93, "PBEsol": 2.74}, "η_in_HSE06": 0.05}, {"nucleus": "²⁵Mg", "count": 2, "place_Å": "-0.19 1.98 -2.47", "from_the_nearest_atom_with_the_most_spin_Å": 2.52, "neighbours": "6 O at 2.03 to 2.12 Å and 1 B at 2.52 Å", "spin_on_each_atom": {"HSE06": 0.003, "DD-PBE0": 0.003, "r²SCAN": 0.003, "PBEsol": 0.004}, "spin_in_its_sphere_in_HSE06": {"s": 0.001}, "isotropic_a_MHz": {"HSE06": -1.72, "DD-PBE0": -1.52, "r²SCAN": -1.75, "PBEsol": -2.7}, "axial_b_MHz": {"HSE06": -0.14, "DD-PBE0": -0.14, "r²SCAN": -0.14, "PBEsol": -0.15}, "principal_values_in_HSE06_MHz": [-2.0, -1.59, -1.56], "axis_of_b_in_HSE06": "0.11 -0.61 0.79", "quadrupole_coupling_eQVzz/h_MHz": {"HSE06": -0.82, "DD-PBE0": -0.81, "r²SCAN": -0.76, "PBEsol": -0.62}}], "agreement_between_methods": {"about": "Each is against HSE06. The overlap is 1 − Σ|s − s′|/Σ(|s| + |s′|) over all atoms, and is 1 where their spins are the same. The counts and the mean are over the shells above that have a principal value of 5 MHz or more in HSE06, and the mean is of the changes' sizes, in the principal value whose axis lies nearest to that of HSE06's largest.", "DD-PBE0": {"overlap_of_the_atoms'_spins": 0.99, "shells_with_the_same_sign_of_a": "7 of 7", "same_strongest_shell": true, "mean_change_in_the_largest_principal_value_percent": 2}, "r²SCAN": {"overlap_of_the_atoms'_spins": 0.99, "shells_with_the_same_sign_of_a": "7 of 7", "same_strongest_shell": true, "mean_change_in_the_largest_principal_value_percent": 7}, "PBEsol": {"overlap_of_the_atoms'_spins": 0.96, "shells_with_the_same_sign_of_a": "7 of 7", "same_strongest_shell": true, "mean_change_in_the_largest_principal_value_percent": 6}}, "host_crystal": {"space_group": "Fm-3m", "primitive_cell_Å": ["2.1019 -2.1019 0.0000", "-2.1019 0.0000 -2.1019", "2.1019 2.1019 0.0000"], "supercell_matrix": [[1, 4, 5], [-1, -2, 3], [3, -2, -1]], "nearest_image_Å": 12.6}, "run_times": ["a rough start in PBEsol or PBEsol+U, an HSE06 relaxation, and the couplings in HSE06 and then in the three other methods, in VASP (161 atoms): 4,685 s on 16 vCPUs (AMD EPYC)."]}